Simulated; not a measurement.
{"subject": "Segregation of As in place of Si to the coincidence interface of tetragonal MoSi2(110) with bcc Ta(110)", "series": ["Guests in place of Si at the coincidence interface of tetragonal MoSi2(110) with bcc Ta(110), in which the guest changes", "As in place of Si at the interfaces of MoSi2 (C11b), in which the other material or the faces that meet changes"], "method": "Plane-wave PAW r²SCAN, at a cutoff of 450 eV, with no spin–orbit coupling, zero-point energy or entropy. The periodic cell has 164 sites and one guest for every 1.06 nm² of the interface, 9.1 Å from its images. Its size is fixed, and its second interface, whose atoms are held, is 13.6 Å away across the MoSi2. The learned potential PET-MAD proposed forms at the interface from 39 starts. r²SCAN relaxed 6 of those forms, mostly the likeliest to be lowest. The perfect crystal, in a cell of 81 sites, was searched likewise. Throughout, the perfect crystal included, the guest replaces one Si atom. It may prefer another sort of site, which isn't compared here. A guest beside a vacancy wasn't tried, and a large one may lie lower there. Nor was it tried on the sites of the Ta or inside that, where it may lie lower. Relaxations ran to 0.015 eV/Å, looser than the program's default, on 4 k-points with a Gaussian smearing of 0.25 eV. Each energy is a single point on 22 k-points, at a smearing of 0.15 eV, with a search for lower electronic states, extrapolated to no smearing. In those the program solves a few k-points and interpolates to the rest, which isn't its default, and the search's trials take a coarser mesh. The other cells' meshes are about as dense. The other methods are such single points on r²SCAN's lowest structures, scaled to their own volume of MoSi2: PBEsol (300 eV, lengths × 0.9978) and RPBE (300 eV, lengths × 1.0101). Neighbours are an element's atoms up to 1.25 times as far as its nearest. A segregation energy is a form's energy less that of the guest's lowest form in the perfect crystal, so a negative one means that the interface binds it. The perfect crystal's lowest form was also relaxed in r²SCAN in a cell of 432 sites. That changes its lowest energy by -0.05 eV in r²SCAN, -0.05 eV in PBEsol and -0.05 eV in RPBE, and the segregation energies count from there. Whether the guest would dissolve or precipitate isn't tested.", "known_errors": "In our tests on 6 cases at interfaces, twice the area moved the lowest segregation energy by 0.04 eV on average (8% of the mean size, and at most 0.11 eV), and the change in the work of separation by 0.07 eV on average (8% of the mean size, and at most 0.18 eV). Harder searches on other potentials found a form over 0.05 eV lower, in the bulk or at the interface, in none of 20 random cases, and on the faces in 4 of 20. None of those tests had a compound wire or SiO2. In MoSi2 and WSi2 a defect's energy can converge slowly with the cell's size. So a weak binding's sign may differ at a lower coverage. ", "lab_check": "Too few measurements could be compared to pass or fail our segregation energies at interfaces. Against the only one, a loosely measured enthalpy at Al's interface with Al₂O₃, r²SCAN bound the guest too weakly, by 57% of the measured size.", "clean_interface": {"method": "r²SCAN", "surface_cells_of_wire_and_partner": [3, 7], "angle_between_their_shortest_lattice_vectors_deg": 24.7, "wire_strain_percent": 0, "partner_principal_strains_percent": [1.4, -3.1], "wire_thickness_A": 13.6, "partner_thickness_A": 9.4, "wire_atoms_in_a_full_layer": 18, "wire_atoms_added_at_the_interface": 0, "wires_outer_layers": [{"atoms": 18, "spacing_from_the_partners_first_layer_A": 2.33}], "pairs_across_the_interface": {"Mo-Ta": {"shortest_A": 2.72, "within_3.89_A": {"pairs_per_nm2": 18.8, "mean_A": 3.07}}, "Si-Ta": {"shortest_A": 2.63, "within_3.37_A": {"pairs_per_nm2": 26.4, "mean_A": 2.77}}}, "work_of_separation_J_m2": 4.39, "work_of_parting_one_layer_within_the_wire_J_m2": 3.89, "found_by": "learned potentials' searches over translations and the number of the wire's formula units, with the lowest forms relaxed in r²SCAN. The orientation and termination were chosen, and the interface was kept sharp."}, "in_the_perfect_crystal": [{"form": "in place of Si", "r²SCAN": {"site_without_the_guest": {"neighbours": "9 Si at a mean 2.88 Å and 5 Mo at a mean 2.60 Å", "Voronoi_volume_A3": 13.4}, "guest_to_neighbours_A": {"Mo": [2.6, 2.6, 2.6, 2.6, 2.63], "Si": [2.64, 2.69, 2.69, 2.69, 2.69, 3.22, 3.22, 3.22, 3.22]}, "guest_Voronoi_volume_A3": 13.8, "largest_move_of_the_host_A": 0.06, "guest_Bader_charge_e": -0.54}}], "at_the_interface": [{"form": "in place of Si, 1.2 Å from the plane", "such_places_per_nm2": 3.77, "r²SCAN": {"site_without_the_guest": {"neighbours": "4 Si at a mean 2.61 Å, 4 Mo at a mean 2.61 Å and 2 Ta at a mean 2.69 Å", "Voronoi_volume_A3": 13.7}, "guest_to_neighbours_A": {"Si": [2.53, 2.65, 2.73, 2.8], "Mo": [2.58, 2.6, 2.65, 2.67], "Ta": [2.64, 2.72]}, "guest_Voronoi_volume_A3": 14.2, "largest_move_of_the_host_A": 0.07, "guest_Bader_charge_e": -0.76, "segregation_energy_eV": -0.44}}, {"form": "in place of Si, 1.1 Å from the plane", "such_places_per_nm2": 3.77, "r²SCAN": {"site_without_the_guest": {"neighbours": "4 Si at a mean 2.63 Å, 4 Mo at a mean 2.63 Å and 3 Ta at a mean 2.85 Å", "Voronoi_volume_A3": 14.0}, "guest_to_neighbours_A": {"Mo": [2.53, 2.66, 2.69, 2.72], "Si": [2.59, 2.65, 2.78, 2.79, 3.22], "Ta": [2.61, 2.83, 3.09]}, "guest_Voronoi_volume_A3": 14.5, "largest_move_of_the_host_A": 0.07, "guest_Bader_charge_e": -0.75, "segregation_energy_eV": -0.41}}, {"form": "in place of Si, 1.1 Å from the plane (the roomiest site)", "such_places_per_nm2": 3.77, "r²SCAN": {"site_without_the_guest": {"neighbours": "4 Si at a mean 2.62 Å, 4 Mo at a mean 2.61 Å and 2 Ta at a mean 2.73 Å", "Voronoi_volume_A3": 14.0}, "guest_to_neighbours_A": {"Si": [2.58, 2.7, 2.74, 2.79], "Mo": [2.61, 2.62, 2.63, 2.67], "Ta": [2.69, 2.72]}, "guest_Voronoi_volume_A3": 14.5, "largest_move_of_the_host_A": 0.08, "guest_Bader_charge_e": -0.73, "segregation_energy_eV": -0.38}}, {"form": "in place of Si, 3.4 Å from the plane (the tightest site)", "such_places_per_nm2": 3.77, "r²SCAN": {"site_without_the_guest": {"neighbours": "5 Mo at a mean 2.60 Å and 8 Si at a mean 2.83 Å", "Voronoi_volume_A3": 13.3}, "guest_to_neighbours_A": {"Mo": [2.53, 2.61, 2.61, 2.61, 2.62], "Si": [2.66, 2.66, 2.67, 2.68, 2.73, 3.19, 3.2, 3.23]}, "guest_Voronoi_volume_A3": 13.8, "largest_move_of_the_host_A": 0.11, "guest_Bader_charge_e": -0.55, "segregation_energy_eV": -0.24}}, {"form": "in place of Si, 3.4 Å from the plane", "such_places_per_nm2": 3.77, "r²SCAN": {"site_without_the_guest": {"neighbours": "5 Mo at a mean 2.60 Å and 9 Si at a mean 2.89 Å", "Voronoi_volume_A3": 13.4}, "guest_to_neighbours_A": {"Mo": [2.56, 2.59, 2.61, 2.62, 2.63], "Si": [2.67, 2.67, 2.68, 2.69, 2.77, 3.21, 3.22, 3.24, 3.24]}, "guest_Voronoi_volume_A3": 13.9, "largest_move_of_the_host_A": 0.1, "guest_Bader_charge_e": -0.54, "segregation_energy_eV": -0.23}}, {"form": "in place of Si, 3.4 Å from the plane", "such_places_per_nm2": 3.77, "r²SCAN": {"site_without_the_guest": {"neighbours": "5 Mo at a mean 2.60 Å and 8 Si at a mean 2.82 Å", "Voronoi_volume_A3": 13.3}, "guest_to_neighbours_A": {"Mo": [2.54, 2.6, 2.6, 2.62, 2.63], "Si": [2.66, 2.66, 2.67, 2.68, 2.7, 3.18, 3.2, 3.21, 3.28]}, "guest_Voronoi_volume_A3": 13.7, "largest_move_of_the_host_A": 0.08, "guest_Bader_charge_e": -0.54, "segregation_energy_eV": -0.22}}], "lowest_form": {"segregation_energy_eV": {"r²SCAN": -0.44, "PBEsol": -0.41, "RPBE": -0.39}, "agreement": "The methods agree on the sign. In r²SCAN, PBEsol and RPBE the interface binds the guest. They span 0.05 eV, or 11% of the largest."}, "cohesion": {"method": "The cell is parted between its two materials by 13 Å of vacuum, with a dipole correction, and relaxed. The change in the work of separation is the guest's energy on the faces less that in its lowest form at the interface (Rice and Wang's measure), so a positive one strengthens it and a negative one embrittles it. This is ideal brittle parting, with no plasticity, and it matters only as far as the guest gathers there. r²SCAN relaxed 3 of the potential's forms on the faces. The two materials stay joined at the cell's second interface.", "lab_check": "This sort missed its lab check, of the sign of a guest's effect on adhesion. With the guest in the lowest form that counted on either face, r²SCAN (in some cases r²SCAN+rVV10) had the right sign in 12 of 13 cases where it lowers a measured adhesion, and in 6 of 11 where it raises one (3 of 11 before we found values on oxides' faces unsound, and stopped counting them). With the guest kept on the wire's face those were 9 of 13 and 9 of 11. Most of the measurements are loose, and a bare face can be far more reactive than a real one.", "with_the_guest_on_the_face_of_the_wire": {"form": "in place of Si, 0.4 Å beyond the outermost plane of the face of MoSi2", "r²SCAN": {"site_without_the_guest": {"neighbours": "5 Si at a mean 2.72 Å and 4 Mo at a mean 2.61 Å"}, "guest_off_that_site_A": 0.43, "guest_to_neighbours_A": {"Si": [2.59, 2.78, 2.8, 3.01], "Mo": [2.63, 2.65, 2.78, 2.9]}, "largest_move_of_the_host_A": 0.1, "guest_Bader_charge_e": -0.52, "change_in_work_function_eV": 0.07, "segregation_energy_eV": -0.87}, "change_in_work_of_separation_eV_per_guest": {"PBEsol": -0.39, "RPBE": -0.55}, "at_this_coverage": {"r²SCAN": {"J_m2": -0.06, "percent_of_the_clean_work": -1.5}}}, "with_the_guest_on_the_face_of_the_other_material": {"form": "1.8 Å beyond the outermost plane of the face of Ta, with one Si site left empty on the other face", "r²SCAN": {"site_without_the_guest": {"neighbours": "5 Si at a mean 2.72 Å and 4 Mo at a mean 2.61 Å"}, "guest_to_neighbours_A": {"Ta": [2.54, 2.54, 2.84, 2.84]}, "largest_move_of_the_host_A": 0.14, "guest_Bader_charge_e": -1.01, "change_in_work_function_eV": 0.07, "segregation_energy_eV": -2.17}, "change_in_work_of_separation_eV_per_guest": {"r²SCAN": -1.73, "PBEsol": -1.03, "RPBE": -1.61}, "at_this_coverage": {"r²SCAN": {"J_m2": -0.26, "percent_of_the_clean_work": -5.9}}, "agreement": "The methods agree on the sign. In r²SCAN, PBEsol and RPBE it lowers the work of separation of the interface. They span 0.70 eV, or 40% of the largest."}, "notes_on_the_results": {"doubts": ["The clean MoSi2 parts more easily within itself, so this isn't where the joint would break, and its own atoms may also gain by staying on the other face."]}}, "structure": {"about": "The lowest form at the interface, relaxed in r²SCAN, in Å, from the guest outwards. The interface is normal to z.", "cell": [[-4.539, 7.837, 0.0], [-9.013, -7.837, 0.0], [0.0, 0.0, 23.066]], "atoms": "As 0.00 0.00 0.00; Si -0.07 -2.53 -0.06; Mo 2.24 -1.28 -0.15; Mo -2.32 -1.17 -0.15; Ta -1.17 0.75 2.24; Mo -0.03 2.64 -0.15; Si 2.33 1.27 0.03; Mo 1.10 0.71 -2.33; Ta 1.43 -0.30 2.29; Si -1.19 -0.58 -2.38; Si -2.37 1.49 -0.05; Si 1.10 -1.89 -2.34; Si -1.18 2.04 -2.34; Ta -1.47 -2.15 2.26; Ta 1.76 2.52 2.27; Ta 1.10 -3.18 2.23; Mo -1.18 -3.16 -2.33; Si 3.35 -0.59 -2.32; Si 1.08 3.33 -2.32; Mo -3.44 0.75 -2.33; Ta -0.86 3.61 2.25; Si -2.35 -3.69 0.03; Si 4.50 0.03 -0.03; Si 2.26 -3.90 -0.06; Si 2.22 3.96 -0.03; Si 3.35 2.02 -2.30; Si -3.44 -1.86 -2.32; Si -0.02 0.09 -4.59; Si -4.61 0.22 0.03; Ta -3.74 1.77 2.26; Ta -4.08 -1.05 2.27; Ta -0.03 -1.23 4.67; Ta 4.04 -1.40 2.27; Ta 0.27 1.58 4.64; Ta 4.31 1.32 2.35; Mo -0.06 -5.10 -0.15; Si -0.01 5.16 0.02; Si 1.10 -4.49 -2.34; Si -4.57 -2.49 -0.03; Mo 4.48 2.70 -0.09; Si -0.05 -2.54 -4.59; Mo 2.23 -1.23 -4.59; Si 2.21 1.38 -4.58; Mo -2.30 -1.23 -4.59; Mo -1.17 4.63 -2.33; Mo -0.04 2.69 -4.59; Si -2.32 1.38 -4.59; Ta -2.60 -0.11 4.64; Ta 2.86 0.47 4.69; Ta -1.82 -4.96 2.27; Ta 2.54 -2.33 4.64; Ta -2.30 2.69 4.67; Si -3.43 -4.47 -2.30; Ta 2.04 5.24 2.34; Mo 5.60 0.73 -2.30; Ta -0.33 -4.03 4.64; Mo 3.33 4.65 -2.29; Si -5.70 -0.56 -2.30; Ta -4.36 -3.78 2.35; Ta -2.92 -2.92 4.68; Si -1.16 -5.78 -2.32; Si 2.24 -3.83 -4.58; Si -2.28 -3.83 -4.58; Si 4.49 0.09 -4.58; Ta 0.59 4.39 4.68; Si 1.08 5.94 -2.30; Si -4.55 0.09 -4.58; Si 2.22 4.01 -4.58; Ta 3.17 3.26 4.68; Si -2.30 -6.41 -0.04; Mo -0.03 -5.14 -4.59; Mo 4.47 2.69 -4.58; Si -4.57 -2.54 -4.58; Mo 1.09 0.73 -6.84; Mo 2.20 6.61 -0.09; Si -1.18 -0.58 -6.85; Si -0.06 5.30 -4.58; Ta -5.19 1.00 4.68; Ta -1.17 0.73 6.98; Ta 1.40 -0.37 7.01; Si 1.11 -1.87 -6.85; Ta 5.45 -0.66 4.67; Si -1.16 2.05 -6.85; Ta -5.50 -1.79 4.67; Ta -1.46 -2.07 7.01; Ta 1.72 2.43 6.97; Mo -1.17 -3.18 -6.84; Si 3.34 -0.58 -6.85; Mo -3.44 0.73 -6.84; Si 1.07 3.34 -6.85; Ta 1.10 -3.18 6.98; Si -3.42 -1.87 -6.85; Si 3.36 2.05 -6.85; Ta -0.87 3.54 7.00; Ta -3.23 -5.70 4.68; Ta -4.05 -0.96 6.97; Ta -3.73 1.84 7.01; Ta 3.99 -1.49 6.97; Si -2.30 -6.46 -4.58; Si 1.09 -4.50 -6.85; Ta 4.30 1.29 6.98; Ta -2.09 -7.69 2.34; Mo 2.20 6.61 -4.58; Mo -1.18 4.65 -6.84; Ta -1.78 -4.88 6.97; Mo 5.60 0.73 -6.85; Si -3.43 -4.50 -6.85; Mo 3.33 4.65 -6.85; Si -5.70 -0.58 -6.85; Ta 2.04 5.21 6.98; Si -1.15 -5.79 -6.85; Ta -4.37 -3.74 6.98; Si -0.04 0.08 -9.09; Si 1.09 5.97 -6.85; Si -0.03 -2.53 -9.09; Mo 2.24 -1.24 -9.10; Mo -2.31 -1.21 -9.10; Si 2.22 1.37 -9.11; Si -2.30 1.38 -9.09; Mo -0.03 2.68 -9.10; Ta -0.03 -1.22 9.41; Ta 0.26 1.66 9.39; Ta -2.60 -0.19 9.39; Ta 2.89 0.56 9.38; Ta 2.53 -2.26 9.39; Ta -2.30 2.69 9.41; Si 2.23 -3.84 -9.09; Si -2.29 -3.82 -9.11; Si 4.49 0.06 -9.13; Si -4.56 0.10 -9.11; Si 2.22 3.98 -9.13; Ta -0.33 -4.11 9.39; Ta -2.96 -3.01 9.38; Ta 3.16 3.28 9.30; Ta 0.62 4.47 9.38; Mo -0.04 -5.13 -9.10; Si -4.56 -2.51 -9.13; Mo 4.47 2.69 -9.13; Si -0.05 5.29 -9.11; Ta -2.10 -7.66 6.98; Ta -5.23 0.91 9.38; Ta 5.43 -0.63 9.30; Ta -5.50 -1.82 9.30; Mo 1.12 0.67 -11.28; Ta -3.23 -5.74 9.30; Si -2.29 -6.43 -9.13; Si -1.19 -0.50 -11.37; Mo 2.20 6.61 -9.13; Si 1.13 -1.95 -11.37; Si -1.14 1.97 -11.37; Mo -1.18 -3.12 -11.28; Mo -3.45 0.79 -11.28; Si 1.13 3.20 -11.45; Si 3.40 -0.72 -11.45; Si 3.36 2.00 -11.39; Si -3.47 -1.73 -11.45; Mo -1.15 4.59 -11.28; Si 1.07 -4.42 -11.37; Mo 5.61 0.73 -11.34; Si -3.43 -4.45 -11.39; Mo 3.34 4.65 -11.34; Si -5.70 -0.53 -11.39; Si -1.20 -5.65 -11.45; Si 1.09 5.92 -11.39"}, "run_times": ["relaxations with the learned potential PET-MAD, which propose the guest's sites, 3 runs (81 to 164 atoms): 72 to 193 s each on 16 vCPUs (AMD EPYC).", "r²SCAN relaxation, 16 runs (81 to 164 atoms): 65 to 1,956 s each on 8 vCPUs (AMD EPYC, AMD EPYC 9755, Intel Xeon).", "r²SCAN single point, with a search for lower electronic states, in the DFT code, 4 runs (81 atoms): 231 to 473 s each on 8 vCPUs (AMD EPYC, Intel Xeon).", "PBEsol stresses of the perfect crystal, for its lattice, in the DFT code (3 atoms): 20 s on 16 vCPUs (AMD EPYC).", "PBEsol single point, with a search for lower electronic states, in the DFT code, 4 runs (81 atoms): 78 to 152 s each on 8 vCPUs (AMD EPYC).", "RPBE stresses of the perfect crystal, for its lattice, in the DFT code (3 atoms): 19 s on 16 vCPUs (AMD EPYC).", "RPBE single point, with a search for lower electronic states, in the DFT code, 4 runs (81 atoms): 99 to 138 s each on 8 vCPUs (AMD EPYC).", "r²SCAN single point, with a search for lower electronic states, in the DFT code, 2 runs (164 atoms): 55 to 122 s each on one H200.", "r²SCAN single point, with a search for lower electronic states, in the DFT code, 6 runs (164 atoms): 1,249 to 3,686 s each on 16 vCPUs (AMD EPYC, AMD EPYC 9755, Intel Xeon).", "PBEsol single point, with a search for lower electronic states, in the DFT code (164 atoms): 422 s on 16 vCPUs (Intel Xeon).", "PBEsol single point, with a search for lower electronic states, in the DFT code, 2 runs (164 atoms): 21 to 28 s each on one H200.", "RPBE single point, with a search for lower electronic states, in the DFT code (164 atoms): 617 s on 16 vCPUs (Intel Xeon).", "RPBE single point, with a search for lower electronic states, in the DFT code, 2 runs (164 atoms): 22 to 31 s each on one H200.", "r²SCAN single point, with a search for lower electronic states, in the DFT code, 4 runs (164 to 432 atoms): 55 to 107 s each on one H100.", "PBEsol single point, with a search for lower electronic states, in the DFT code, 4 runs (164 to 432 atoms): 24 to 48 s each on one H100.", "RPBE single point, with a search for lower electronic states, in the DFT code, 4 runs (164 to 432 atoms): 21 to 43 s each on one H100.", "rev-vdW-DF2 stresses of the perfect crystal, for its lattice, in the DFT code (3 atoms): 36 s on 16 vCPUs (Intel Xeon).", "rev-vdW-DF2 single point, with a search for lower electronic states, in the DFT code, 2 runs (81 atoms): 112 to 127 s each on 8 vCPUs (AMD EPYC).", "r²SCAN relaxation (432 atoms): 19 s on one H100.", "rev-vdW-DF2 single point, with a search for lower electronic states, in the DFT code, 2 runs (432 atoms): 22 to 34 s each on one H100."]}